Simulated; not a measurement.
{"formula": "CaCuSiO4·H2O", "space_group": "P2_1/c", "property": "magnetic ground state among collinear orders", "method": {"name": "r²SCAN", "program": "dft", "known_error": "On insulators without a U in our tests, it told rightly whether a magnet has a net moment or is an antiferromagnet in 124 of 135, missed measured ordered moments by 0.4 μB on average, and gave an order to 9 of 22 that really have none. Its competing phases and elements may have used one too. Put on one zero, their energies agreed within 0.13 meV per atom in nine of ten, but about one magnetic run in fifty ended in another state."}, "notes": ["The moments are spins alone, and a site's is that within a sphere whose radius is about 0.4 of its atom's shortest bond.", "A label such as Cu1 counts that element's sites, in the structure's order."], "caution": "Some of these results are doubtful; see the notes after them.", "values": {"magnetic_order": "antiferromagnetic", "kind_of_order_is_decided_in_this_method": true, "net_moment_μB_per_formula_unit": 0.0, "site_moments_μB": {"Cu1": [0.67, -0.67], "Cu2": [0.66, -0.66], "O2": [0.06, -0.06], "O4": [0.06, -0.06]}, "list_of_orders": [{"order": "the ground state's order (spins opposed in all of the Cu1–Cu2 pairs at 3.23 Å, none at 4.06 Å and half at 8.42 Å)", "energy_meV_per_magnetic_atom": -9.7}, {"order": "spins opposed in all of the Cu1–Cu2 pairs at 3.23 Å, all at 4.06 Å and all at 8.42 Å", "energy_meV_per_magnetic_atom": -8.1}, {"order": "spins opposed in all of the Cu1–Cu2 pairs at 3.23 Å, all at 4.06 Å and none at 8.42 Å", "energy_meV_per_magnetic_atom": -8.1}, {"order": "spins opposed in all of the Cu1–Cu2 pairs at 3.23 Å, all at 4.06 Å and half at 8.42 Å", "energy_meV_per_magnetic_atom": -8.1}, {"order": "parallel spins", "energy_meV_per_magnetic_atom": 0}]}, "structure": {"cell": {"a": 5.023, "b": 16.06, "c": 5.341, "beta": 102.8}, "sites": [["Ca", "4e", 0.1512, 0.1766, 0.3464], ["Cu", "2a", 0, 0, 0], ["Cu", "2d", 0.5, 0, 0.5], ["H", "4e", 0.1492, 0.6683, 0.7327], ["H", "4e", 0.3262, 0.7389, 0.9074], ["Si", "4e", 0.4812, 0.1115, 0.9708], ["O", "4e", 0.1444, 0.709, 0.8693], ["O", "4e", 0.1856, 0.6032, 0.4628], ["O", "4e", 0.3433, 0.0537, 0.1682], ["O", "4e", 0.3491, 0.0862, 0.6735], ["O", "4e", 0.3998, 0.2061, 0.029]], "relaxed_in": "r²SCAN", "starting_structure": "a measured one from the Crystallography Open Database"}, "ground_state": {"method": "r²SCAN", "program": "dft", "energy_above_hull_meV_per_atom": 3}, "notes_on_the_results": {"notes": ["By their coarse meshes of k-points, the list's energies can be several meV off.", "Spins are opposed in all of the Cu1–Cu2 pairs at 3.24 Å and in none at 4.05 Å. The spins form (101) layers 1.6 Å apart, two up and two down.", "This is the lowest state found from 17 collinear starts. The list's distances and energies, per Cu, are from rougher runs with fewer k-points, on the structure relaxed from parallel spins. With the two compared states relaxed and with the full k-points, this state lies 10.2 meV per Cu below parallel spins. The list leaves out further states, from −6.1 up.", "Without a U, the gap in r²SCAN of a compound with moments on an open d shell can be several times too narrow."]}}